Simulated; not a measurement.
{"formula": "C18H24CdN10O6", "space_group": "P-1", "property": "refractive index and optical absorption", "method": {"name": "r²SCAN+rVV10 by independent particles, moved to HSE06's gap, without excitons, local fields, phonons or spin–orbit coupling", "program": "dft", "known_error": "In our tests on 54 crystals with direct gaps over 1.2 eV, it missed the refractive index measured below the gap by 3% on average, while Abbe numbers were about a quarter too high, and absorption near the edge was often only half the measured."}, "notes": ["Local fields would lower the index and the absorption most for light polarised perpendicular to its chains.", "The nitrate ion also absorbs light near 4.1 eV, by an excitation within the ion, which a band gap leaves out (in water at 303 nm: Holliman et al., 2017, Sci. Rep. 7, 11105).", "The remaining notes are on the crystal's structure and ground state.", "The gap in r²SCAN+rVV10 is typically 20 to 30% too narrow, by our tests."], "structure": {"cell": {"a": 7.769, "b": 9.169, "c": 9.436, "alpha": 61.1, "beta": 74.18, "gamma": 67.22}, "sites": [["Cd", "1a", 0, 0, 0], ["C", "2i", 0.0084, 0.277, 0.2991], ["C", "2i", 0.0251, 0.197, 0.5917], ["C", "2i", 0.0446, 0.5806, 0.1422], ["C", "2i", 0.199, 0.2417, 0.5639], ["C", "2i", 0.2229, 0.8268, 0.46], ["C", "2i", 0.2296, 0.8789, 0.2975], ["C", "2i", 0.2374, 0.4418, 0.835], ["C", "2i", 0.2407, 0.2718, 0.9231], ["C", "2i", 0.2467, 0.5333, 0.1554], ["O", "2i", 0.3152, 0.7995, 0.7783], ["O", "2i", 0.3312, 0.9106, 0.931], ["O", "2i", 0.4539, 0.1004, 0.2687], ["N", "2i", 0.0563, 0.5347, 0.7938], ["N", "2i", 0.0607, 0.779, 0.5293], ["N", "2i", 0.0652, 0.2588, 0.9369], ["N", "2i", 0.0748, 0.8651, 0.2662], ["N", "2i", 0.3984, 0.8693, 0.8119], ["H", "2i", 0.0428, 0.7828, 0.7499], ["H", "2i", 0.1608, 0.2319, 0.2857], ["H", "2i", 0.1749, 0.3829, 0.495], ["H", "2i", 0.2661, 0.599, 0.2178], ["H", "2i", 0.2436, 0.2028, 0.68], ["H", "2i", 0.3128, 0.1776, 0.4956], ["H", "2i", 0.3201, 0.5793, 0.0333], ["H", "2i", 0.3102, 0.3932, 0.2194], ["H", "2i", 0.3119, 0.8228, 0.5326], ["H", "2i", 0.3339, 0.9271, 0.2022], ["H", "2i", 0.3424, 0.5065, 0.7988], ["H", "2i", 0.3574, 0.1597, 0.9762]], "relaxed_in": "r²SCAN+rVV10", "starting_structure": "a measured one from the Crystallography Open Database"}, "values": {"refractive_index_at_long_wavelengths": 1.7, "electronic_permittivity": 2.88, "refractive_index_at_589_nm": 1.73, "refractive_index_at_589_nm_by_polarisation": {"at 36° from b": 1.63, "at 22° from c": 1.71, "at 21° from a": 1.83}, "birefringence_at_long_wavelengths": 0.176, "birefringence_at_589_nm": 0.192, "abbe_number": 36, "onset_of_direct_absorption_at_1_per_μm_eV": 4.74, "onset_above_band_gap_eV": 0.08, "onset_of_direct_absorption_at_10_per_μm_eV": 5.79, "direct_absorption_at_589_nm_per_μm": 0, "efficiency_of_an_ideal_solar_cell_0.5_μm_thick_by_direct_absorption_percent": 0.0}, "ground_state": {"method": "r²SCAN+rVV10", "program": "dft", "energy_above_hull_meV_per_atom": 298, "magnetic_order": "none"}, "notes_on_the_results": {"notes": ["Every transition is moved up by 0.96 eV, which makes the least direct gap 4.70 eV, as in HSE06. The band gap in HSE06 is 4.65 eV, and without phonons nothing is absorbed between the two.", "The transition across r²SCAN+rVV10's least direct gap, at Γ, is forbidden or nearly so: its Kane energy 2|p|²/m is under 0.01 eV. The first transition at that point whose mean Kane energy is 1 eV or more lies 1.43 eV higher.", "Some polarisation reaches 1 per μm at 4.71 eV, and each has done so by 5.10 eV. But they don't all reach it at once until 5.87 eV.", "Up to 12 eV, the mean ε₂, smoothed, has peaks of 4.5 at 6.6 eV, 2.6 at 7.4 eV and 1.5 at 8.6 eV.", "The onsets share the error of HSE06's gap. In our tests on crystals other than halides to which it gave 4 to 6 eV, HSE06 missed 14 measured band gaps by 0.4 eV on average, nearly always too narrow, and 28 edges of absorption by as much, either way.", "The remaining notes are on the crystal's structure and ground state.", "Its volume ends 5% smaller than in the measured structure from which it began. The calculation leaves out thermal and zero-point expansion."]}, "run_times": {"this_property": ["HSE06 single point with band energies (59 atoms, 12 k-points, bands at 7 k-points): 48 s on 16 vCPUs (AMD EPYC).", "r²SCAN+rVV10 single point with independent-particle optics, 2 runs (59 atoms, 36 k-points): 36 s (1 k-point for the optics, 87 empty bands) and 8.3 min (136 empty bands) on 16 vCPUs (AMD EPYC).", "Together these used 2.6 vCPU-hours."]}}